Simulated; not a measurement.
{"formula": "NbNiCuZn", "space_group": "P4mm", "property": "Bader charges", "method": {"name": "r²SCAN, with Bader's analysis of the density", "program": "our DFT code", "known_error": "In our tests on over 100 crystals, our DFT code's and VASP's mean charges of an element differed by 0.01 e in the median, and by about 0.3 e at most, in perchlorates, where our DFT code's match a calculation with all the electrons."}, "notes": ["A Bader charge is not an oxidation state: in a salt it's usually smaller, and in an alloy it also counts how the atoms share the space.", "Our own script averages the atoms' charges, and gives any maximum of the density on a bond between two like atoms of a non-metal or metalloid to those atoms.", "Electrons between the atoms, as in an electride, count as an atom's unless the density has a maximum there."], "structure": {"cell": {"a": 2.748, "c": 7.006}, "sites": [["Nb", "1a", 0, 0, 0], ["Ni", "1b", 0.5, 0.5, 0.2616], ["Cu", "1b", 0.5, 0.5, 0.7158], ["Zn", "1a", 0, 0, 0.482]], "relaxed_in": "r²SCAN", "starting_structure": "a calculated one from the Alexandria database"}, "values": {"mean_charges_e": {"Nb": 0.78, "Ni": -0.53, "Cu": -0.41, "Zn": 0.16}, "mean_basin_volumes_Å3": {"Nb": 14.4, "Ni": 13.0, "Cu": 13.6, "Zn": 11.8}}, "ground_state": {"method": "r²SCAN", "program": "our DFT code", "energy_above_hull_meV_per_atom": 67, "magnetic_order": "none"}, "run_times": {"this_property": ["Our DFT code, r²SCAN single point with Bader charges (4 atoms, 3,888 k-points): 66 s on 4 vCPUs (Intel Xeon)."]}}